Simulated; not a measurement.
{"subject": "A step of wet etching: the Si–N bond of Si(NHSiH₃)(OH)₂–NHSiH₃, attacked in water by H₃PO₄ with H₃O⁺, with 3 further water molecules", "context": "The cluster is a free molecule that stands for one site of silicon nitride, with no lattice to hold it. The etchant is met in hot phosphoric acid. Clusters and etchants are crossed systematically, so this needn't be a workable etch, and one step's rate isn't a film's etch rate.", "cluster_smiles": "O[Si:1](O)(N[SiH3])[NH:2][SiH3]", "etchant_smiles": "[OH:3]P(O)(O)=O.[OH3+]", "numbered_atoms": "1 is the centre, 2 leaves it, and 3 or an atom like it attacks. Protons on N, O, S and halogens are free to move, so the names are of the starting forms.", "total_charge": 1, "method": {"search": "A learned potential (OrbMol-v2), with a correction for the solvent that we fitted to DFT, searched at random for the complexes, intermediates and saddles, with protons passing directly or by way of the other molecules. It kept only paths on which the named etchant breaks the named bond, though a water may bind the centre too, and which leave the cluster's other bonds whole. So an attack by another of the molecules, on another bond or on a capping group may be faster. Most of that search ran on a quicker network that we taught to copy the potential, which then refined the lowest. All structures are closed shells, so no path by way of radicals, or of the solid's own electrons and holes, was searched.", "structures_and_vibrations": "B3LYP-D4 in PySCF, in a C-PCM continuum of water with SMD's radii (but at least 2 Å for metals), then converged the lowest candidates, followed each saddle downhill to both its ends by relaxations in short steps, and gave the vibrations, by differences of its forces. Its basis is def2-SVP on H to F, and def2-TZVP on heavier atoms without the main groups' f functions, with diffuse functions on N, chalcogens and halogens. Every structure, vibration and energy here is from DFT or beyond. ", "energies": "Final energies are single points by PySCF, in the def2-TZVPD basis with density fitting, in SMD's continuum of water at 25 °C, with SMD18's radii for Br and I and at least 2 Å for each metal. Elements past Kr have def2's scalar-relativistic core potentials, and there is no other relativity, no spin–orbit coupling and no counterpoise correction. The second continuum is C-PCM, with 1.2 times the van der Waals radii (1.32 Å for H, and at least 2.4 Å for metals) and no surface tensions. The values in a vacuum are on the same structures. There most ions with two or more negative charges don't bind their last electrons, which only the basis holds in. CCSD(T) is a composite estimate of its basis limit in a vacuum, with ωB97M-V's solvation energy added: Hartree–Fock in quadruple zeta, MP2's correlation extrapolated from triple and quadruple zeta (both by PySCF), and Psi4's DLPNO-CCSD(T) less its local MP2 in triple zeta, with its normal cut-offs, but for a tight one on pairs and looser ones on triples. The bases are jun-cc-pV(n+d)Z for H, B to F and Al to Cl, cc-pwCVnZ for the d block, and aug-cc-pwCVnZ less its highest diffuse shell for the heavier p block, with core potentials from Cu on. The d block's outer cores and the heavier p block's d shells are correlated, and other cores are frozen. On 14 small reactions of ours, the local approximation was 0.014 eV (0.6% of their mean size) from canonical CCSD(T) on average, and at most 0.04 eV (3%), and bound every complex a little too weakly.", "charges_and_bond_orders": "Charges, Wiberg's bond orders (both in intrinsic atomic orbitals) and frontier levels are ωB97M-V's in SMD. Atoms are numbered by their lines in that point's own structure, and angles are in degrees.", "free_energies": "A free energy adds to each method's energy the zero-point and thermal terms of a rigid rotor and harmonic oscillator, with Grimme's free-rotor entropy for soft modes, at 1 mol/L. Each state is the lowest arrangement that was found for it, with no symmetry number or entropy of conformers, so values are for one bond. Changes of conformer and of hydrogen bonds, the moves of protons away from an intermediate's centre or within the reactants' and products' complexes, and a metal's uptake of water are all taken to be fast.", "barriers_and_rates": "The barrier is the largest rise in free energy along the path, from the separate reactants, their complex, or any intermediate that is reached before that rise's top. B3LYP-D4, with estimated thermal terms, judges which minima off the path are so reached. But where such a minimum seemed deep enough to raise the barrier, and its way in lay within about 30 kJ/mol of that top, ωB97M-V at 25 °C settles it for all methods. Every method's barrier is along the path that is lowest by ωB97M-V, which needn't be its own lowest. Rates are Eyring's, with no tunnelling or recrossing. The continuum is that of pure water at 25 °C at every temperature, which is a rough stand-in for a hot or concentrated bath, and its own entropy is counted in the energy. Bringing molecules together costs a gas's entropy here, so a barrier from the separate reactants probably grows too fast with temperature, by roughly 15 kJ/mol in 100 K, and these rates give no reliable activation energy."}, "known_errors": "These calculations missed their check against measurements, in every method. On 31 measured rates of molecules in water, ωB97M-V's barriers are 13 kJ/mol (17%) off on average, which is over a hundredfold in rate. It orders 49 of 53 clearly different pairs of molecules' rates rightly, but its differences are about as far off as the measured ones are large. Against 19 etch rates of Si, Ge and their compounds, each taken as one site's barrier, it's 27 kJ/mol (30%) off, and orders only 16 of 21 clear pairs rightly, so it doesn't predict selectivities. Its 22 activation energies are 30 kJ/mol (51%) too low on average. No molecule tested an oxidation, fluoride's attack on Si, or any bond of Si or Ge but Si–O, and nothing tested HfO₂, ZrO₂, a low-k film or any III–V compound but AlN. For Si–N bonds, ωB97M-V's barriers are 38 kJ/mol (40%) too low on average against six etch rates of silicon nitride, and they wrongly make it faster than silica in dilute HF. In our own tests, three new searches in place of the one, with an earlier and less thorough way of following them up, moved 102 barriers by 4 kJ/mol (6%) on average, 13 of them by over 10, and by at most 26. Converging and vibrating the structures again in a triple-zeta basis on every atom moved 21 smaller cases' barriers by 1.2 kJ/mol (1.4%) on average, and by at most 4. The forces leave out the grid's response. Adding it, on a finer grid, moved 34 structures' free energies by 0.3 kJ/mol on average (0.4% of a typical barrier), and by at most 3.", "separate_reactants": {"about": "The zero of every level is the cluster alone at 1 mol/L, and the etchant together with its waters at 1 mol/L, each in the continuum. That leaves out the coming together of H₃PO₄ and H₃O⁺ from a dilute bath, whose free energy is +10 kJ/mol by ωB97M-V at 1 mol/L, from three waters round each. The etchant's waters are arranged as in a further search, for forms with fewer hydrogen bonds, whose softer vibrations lower the free energy. ", "cluster": {"centre": "Si2", "centre's_charge": 1.86, "centre's_neighbours": [{"atoms": "Si2–N6", "group": "NH(Si), which leaves", "length_ang": 1.708, "bond_order": 0.78, "charge": -1.21, "hydrogen_bonds_accepted": 0}, {"atoms": "Si2–O1", "group": "OH", "length_ang": 1.65, "bond_order": 0.75, "charge": -0.91, "hydrogen_bonds_accepted": 0, "angle_from_the_leaving_atom": 104}, {"atoms": "Si2–O3", "group": "OH", "length_ang": 1.652, "bond_order": 0.73, "charge": -0.91, "hydrogen_bonds_accepted": 0, "angle_from_the_leaving_atom": 115}, {"atoms": "Si2–N4", "group": "NH(Si)", "length_ang": 1.708, "bond_order": 0.77, "charge": -1.21, "hydrogen_bonds_accepted": 0, "angle_from_the_leaving_atom": 110}], "highest_filled_eV": -9.76, "lowest_empty_eV": 0.717}, "etchant_with_its_waters": {"molecules": "H₄PO₄⁺ + 4 H₂O", "highest_filled_eV": -12.009, "imaginary_modes_counted_as_real_per_cm": ["22i"]}}, "mechanism": "associative: the centre takes a new group, and the bond breaks afterwards", "lowest_path_found": [{"point": "the reactants' complex", "molecules": "Si₃H₁₁N₂O₂⁺ + H₃PO₄ + 4 H₂O", "free_energy_at_25_C_kJ_per_mol": {"ωB97M-V": 26.7, "PBE0-D3(BJ)": 23.8, "r²SCAN-D4": 23.8, "LC-ωPBE-D3(BJ)": 29.0, "ωB97M-V in C-PCM": 31.7}, "energy_without_thermal_terms_by_ωB97M-V_kJ_per_mol": -69.5, "centre": "Si2", "centre's_charge": 1.87, "centre's_neighbours": [{"atoms": "Si2–N6", "group": "NH(Si), which leaves", "length_ang": 1.688, "bond_order": 0.82, "charge": -1.2, "hydrogen_bonds_accepted": 0}, {"atoms": "Si2–O1", "group": "OH", "length_ang": 1.611, "bond_order": 0.84, "charge": -0.91, "hydrogen_bonds_accepted": 0, "angle_from_the_leaving_atom": 117}, {"atoms": "Si2–O3", "group": "OH", "length_ang": 1.61, "bond_order": 0.81, "charge": -0.91, "hydrogen_bonds_accepted": 0, "angle_from_the_leaving_atom": 111}, {"atoms": "Si2–N4", "group": "NH₂(Si)", "length_ang": 1.86, "bond_order": 0.52, "charge": -0.95, "hydrogen_bonds_accepted": 0, "angle_from_the_leaving_atom": 106}]}, {"point": "saddle 1", "what": "Between the two ends of its descents, Si2–O12 forms.", "unstable_mode_per_cm": "74i", "that_mode_mostly_changes": ["Si2–O12"], "free_energy_at_25_C_kJ_per_mol": {"ωB97M-V": 30.5, "PBE0-D3(BJ)": 34.7, "r²SCAN-D4": 32.3, "LC-ωPBE-D3(BJ)": 35.1, "ωB97M-V in C-PCM": 35.2}, "energy_without_thermal_terms_by_ωB97M-V_kJ_per_mol": -73.6, "centre": "Si2", "centre's_charge": 1.83, "centre's_neighbours": [{"atoms": "Si2–N6", "group": "NH(Si), which leaves", "length_ang": 1.701, "bond_order": 0.81, "charge": -1.19, "hydrogen_bonds_accepted": 0}, {"atoms": "Si2–O1", "group": "OH", "length_ang": 1.626, "bond_order": 0.8, "charge": -0.9, "hydrogen_bonds_accepted": 0, "angle_from_the_leaving_atom": 124}, {"atoms": "Si2–O3", "group": "OH", "length_ang": 1.626, "bond_order": 0.77, "charge": -0.91, "hydrogen_bonds_accepted": 0, "angle_from_the_leaving_atom": 114}, {"atoms": "Si2–N4", "group": "NH₂(Si)", "length_ang": 1.897, "bond_order": 0.49, "charge": -0.94, "hydrogen_bonds_accepted": 0, "angle_from_the_leaving_atom": 98}, {"atoms": "Si2–O12", "group": "O(P)", "length_ang": 2.373, "bond_order": 0.17, "charge": -0.98, "hydrogen_bonds_accepted": 1, "angle_from_the_leaving_atom": 80}]}, {"point": "intermediate 1", "what": "an adduct", "molecules": "Si₃H₁₃PN₂O₆ + H₃O⁺ + 3 H₂O", "free_energy_at_25_C_kJ_per_mol": {"ωB97M-V": 3.7, "PBE0-D3(BJ)": 0.8, "r²SCAN-D4": 1.1, "LC-ωPBE-D3(BJ)": 1.9, "ωB97M-V in C-PCM": 16.7}, "energy_without_thermal_terms_by_ωB97M-V_kJ_per_mol": -109.1, "note": "It's the same molecule as intermediate 2, but for its conformer and any protons away from the centre, with a like group named as the one that leaves. So no saddle need be crossed between them.", "centre": "Si2", "centre's_charge": 1.8, "centre's_neighbours": [{"atoms": "Si2–N6", "group": "NH(Si), which leaves", "length_ang": 1.745, "bond_order": 0.72, "charge": -1.17, "hydrogen_bonds_accepted": 1}, {"atoms": "Si2–O1", "group": "OH", "length_ang": 1.663, "bond_order": 0.73, "charge": -0.92, "hydrogen_bonds_accepted": 0, "angle_from_the_leaving_atom": 119}, {"atoms": "Si2–O3", "group": "OH", "length_ang": 1.658, "bond_order": 0.73, "charge": -0.91, "hydrogen_bonds_accepted": 0, "angle_from_the_leaving_atom": 122}, {"atoms": "Si2–N4", "group": "NH₂(Si)", "length_ang": 1.999, "bond_order": 0.41, "charge": -0.94, "hydrogen_bonds_accepted": 0, "angle_from_the_leaving_atom": 91}, {"atoms": "Si2–O12", "group": "O(P)", "length_ang": 1.813, "bond_order": 0.48, "charge": -0.96, "hydrogen_bonds_accepted": 0, "angle_from_the_leaving_atom": 88}]}, {"point": "intermediate 2", "what": "an adduct", "molecules": "Si₃H₁₄PN₂O₆⁺ + 4 H₂O", "free_energy_at_25_C_kJ_per_mol": {"PBE0-D3(BJ)": 6.7, "r²SCAN-D4": 5.5, "LC-ωPBE-D3(BJ)": 7.6, "ωB97M-V in C-PCM": 13.2}, "energy_without_thermal_terms_by_ωB97M-V_kJ_per_mol": -100.6, "note": "It's the same molecule as intermediate 1, but for its conformer and any protons away from the centre, with a like group named as the one that leaves. So no saddle need be crossed between them.", "centre": "Si2", "centre's_charge": 1.8, "centre's_neighbours": [{"atoms": "Si2–N6", "group": "NH₂(Si), which leaves", "length_ang": 2.01, "bond_order": 0.42, "charge": -0.93, "hydrogen_bonds_accepted": 0}, {"atoms": "Si2–O1", "group": "OH", "length_ang": 1.664, "bond_order": 0.7, "charge": -0.89, "hydrogen_bonds_accepted": 1, "angle_from_the_leaving_atom": 86}, {"atoms": "Si2–O3", "group": "OH", "length_ang": 1.675, "bond_order": 0.7, "charge": -0.86, "hydrogen_bonds_accepted": 1, "angle_from_the_leaving_atom": 92}, {"atoms": "Si2–N4", "group": "NH(Si)", "length_ang": 1.717, "bond_order": 0.79, "charge": -1.18, "hydrogen_bonds_accepted": 0, "angle_from_the_leaving_atom": 91}, {"atoms": "Si2–O12", "group": "O(P)", "length_ang": 1.813, "bond_order": 0.46, "charge": -0.95, "hydrogen_bonds_accepted": 0, "angle_from_the_leaving_atom": 178}]}, {"point": "saddle 2", "what": "Between the two ends of its descents, Si2–N6 breaks.", "unstable_mode_per_cm": "91i", "that_mode_mostly_changes": ["Si2–N6"], "free_energy_at_25_C_kJ_per_mol": {"ωB97M-V": 18.7, "PBE0-D3(BJ)": 14.6, "r²SCAN-D4": 14.0, "LC-ωPBE-D3(BJ)": 19.9, "ωB97M-V in C-PCM": 31.4}, "energy_without_thermal_terms_by_ωB97M-V_kJ_per_mol": -82.6, "centre": "Si2", "centre's_charge": 1.86, "centre's_neighbours": [{"atoms": "Si2–N6", "group": "NH₂(Si), which leaves", "length_ang": 2.568, "bond_order": 0.17, "charge": -0.99, "hydrogen_bonds_accepted": 0}, {"atoms": "Si2–O1", "group": "OH", "length_ang": 1.658, "bond_order": 0.7, "charge": -0.84, "hydrogen_bonds_accepted": 1, "angle_from_the_leaving_atom": 81}, {"atoms": "Si2–O3", "group": "OH", "length_ang": 1.649, "bond_order": 0.73, "charge": -0.86, "hydrogen_bonds_accepted": 1, "angle_from_the_leaving_atom": 82}, {"atoms": "Si2–N4", "group": "NH(Si)", "length_ang": 1.698, "bond_order": 0.81, "charge": -1.18, "hydrogen_bonds_accepted": 0, "angle_from_the_leaving_atom": 83}, {"atoms": "Si2–O12", "group": "O(P)", "length_ang": 1.687, "bond_order": 0.6, "charge": -0.97, "hydrogen_bonds_accepted": 0, "angle_from_the_leaving_atom": 179}]}, {"point": "the products' complex", "molecules": "Si₂H₈PNO₆ + SiH₆N⁺ + 4 H₂O", "free_energy_at_25_C_kJ_per_mol": {"ωB97M-V": -39.8, "PBE0-D3(BJ)": -45.5, "r²SCAN-D4": -42.9, "LC-ωPBE-D3(BJ)": -42.1, "ωB97M-V in C-PCM": -35.5}, "energy_without_thermal_terms_by_ωB97M-V_kJ_per_mol": -129.0, "centre": "Si2", "centre's_charge": 1.89, "centre's_neighbours": [{"atoms": "Si2–N6", "group": "NH₃(Si), which leaves", "length_ang": 4.616, "bond_order": 0, "charge": -0.79, "hydrogen_bonds_accepted": 0}, {"atoms": "Si2–O1", "group": "OH", "length_ang": 1.619, "bond_order": 0.82, "charge": -0.92, "hydrogen_bonds_accepted": 0}, {"atoms": "Si2–O3", "group": "OH", "length_ang": 1.648, "bond_order": 0.72, "charge": -0.88, "hydrogen_bonds_accepted": 2}, {"atoms": "Si2–N4", "group": "NH(Si)", "length_ang": 1.693, "bond_order": 0.81, "charge": -1.2, "hydrogen_bonds_accepted": 0}, {"atoms": "Si2–O12", "group": "O(P)", "length_ang": 1.661, "bond_order": 0.64, "charge": -0.97, "hydrogen_bonds_accepted": 0}], "imaginary_modes_counted_as_real_per_cm": ["23i"]}], "barrier": {"at_25_C_kJ_per_mol": {"ωB97M-V": 30.5, "PBE0-D3(BJ)": 34.7, "r²SCAN-D4": 32.3, "LC-ωPBE-D3(BJ)": 35.1, "ωB97M-V in C-PCM": 35.2}, "range_over_the_methods_kJ_per_mol": 4.7, "that_range_as_percent_of_ωB97M-V's_barrier": 15, "by_ωB97M-V_it_runs": "from the separate reactants to saddle 1", "its_parts_by_ωB97M-V_kJ_per_mol": {"energy_in_a_vacuum": -83.2, "the_continuum": 9.6, "zero_point_energy": 30.7, "thermal_enthalpy": -10.1, "minus_T_times_entropy": 83.5}, "the_same_rise_by_the_structures'_B3LYP-D4_kJ_per_mol": 31.0}, "rates": [{"celsius": 25, "barrier_by_ωB97M-V_kJ_per_mol": 30.5, "log10_of_the_rate_per_second_with_1_mol_per_L_of_etchant_with_its_parts_together": {"ωB97M-V": 7.5, "PBE0-D3(BJ)": 6.7, "r²SCAN-D4": 7.1, "LC-ωPBE-D3(BJ)": 6.6, "ωB97M-V in C-PCM": 6.6}}, {"celsius": 80, "barrier_by_ωB97M-V_kJ_per_mol": 44.8, "log10_of_the_rate_per_second_with_1_mol_per_L_of_etchant_with_its_parts_together": {"ωB97M-V": 6.2, "PBE0-D3(BJ)": 5.6, "r²SCAN-D4": 6.0, "LC-ωPBE-D3(BJ)": 5.6, "ωB97M-V in C-PCM": 5.6}}, {"celsius": 160, "barrier_by_ωB97M-V_kJ_per_mol": 65.3, "log10_of_the_rate_per_second_with_1_mol_per_L_of_etchant_with_its_parts_together": {"ωB97M-V": 5.1, "PBE0-D3(BJ)": 4.6, "r²SCAN-D4": 4.8, "LC-ωPBE-D3(BJ)": 4.5, "ωB97M-V in C-PCM": 4.5}}], "other_minima": [{"point": "intermediate 3", "what": "an adduct", "molecules": "Si₃H₁₄PN₂O₆⁺ + 4 H₂O", "free_energy_at_25_C_kJ_per_mol": {"PBE0-D3(BJ)": -9.0, "r²SCAN-D4": -7.7, "LC-ωPBE-D3(BJ)": -10.9, "ωB97M-V in C-PCM": 2.7}, "energy_without_thermal_terms_by_ωB97M-V_kJ_per_mol": -121.6, "centre": "Si2", "centre's_charge": 1.83, "centre's_neighbours": [{"atoms": "Si2–N6", "group": "NH₂(Si), which leaves", "length_ang": 1.948, "bond_order": 0.47, "charge": -0.93, "hydrogen_bonds_accepted": 0}, {"atoms": "Si2–O1", "group": "OH", "length_ang": 1.631, "bond_order": 0.78, "charge": -0.91, "hydrogen_bonds_accepted": 0, "angle_from_the_leaving_atom": 95}, {"atoms": "Si2–O3", "group": "OH", "length_ang": 1.662, "bond_order": 0.72, "charge": -0.87, "hydrogen_bonds_accepted": 1, "angle_from_the_leaving_atom": 86}, {"atoms": "Si2–N4", "group": "NH₂(Si)", "length_ang": 1.961, "bond_order": 0.45, "charge": -0.92, "hydrogen_bonds_accepted": 0, "angle_from_the_leaving_atom": 178}, {"atoms": "Si2–O12", "group": "O(P)", "length_ang": 1.672, "bond_order": 0.62, "charge": -0.97, "hydrogen_bonds_accepted": 0, "angle_from_the_leaving_atom": 92}]}], "ways_into_side_wells": [{"from": "intermediate 1", "to": "intermediate 3", "point": "saddle 3", "what": "Between the two ends of its descents, H17 moves from O16 to N6 and H37 moves from O13 to O16.", "unstable_mode_per_cm": "815i", "that_mode_mostly_changes": ["N6–H17", "O16–H17"], "free_energy_at_25_C_kJ_per_mol": {"ωB97M-V": 12.9, "PBE0-D3(BJ)": 5.6, "r²SCAN-D4": 4.4, "LC-ωPBE-D3(BJ)": 7.3, "ωB97M-V in C-PCM": 21.8}, "energy_without_thermal_terms_by_ωB97M-V_kJ_per_mol": -92.5, "centre": "Si2", "centre's_charge": 1.81, "centre's_neighbours": [{"atoms": "Si2–N6", "group": "NH(Si), which leaves", "length_ang": 1.793, "bond_order": 0.62, "charge": -1.08, "hydrogen_bonds_accepted": 1}, {"atoms": "Si2–O1", "group": "OH", "length_ang": 1.655, "bond_order": 0.76, "charge": -0.91, "hydrogen_bonds_accepted": 0, "angle_from_the_leaving_atom": 117}, {"atoms": "Si2–O3", "group": "OH", "length_ang": 1.649, "bond_order": 0.75, "charge": -0.9, "hydrogen_bonds_accepted": 0, "angle_from_the_leaving_atom": 120}, {"atoms": "Si2–N4", "group": "NH₂(Si)", "length_ang": 1.99, "bond_order": 0.42, "charge": -0.94, "hydrogen_bonds_accepted": 0, "angle_from_the_leaving_atom": 91}, {"atoms": "Si2–O12", "group": "O(P)", "length_ang": 1.792, "bond_order": 0.5, "charge": -0.97, "hydrogen_bonds_accepted": 0, "angle_from_the_leaving_atom": 87}], "other_changing_bonds": [{"atoms": "N6–H17", "length_ang": 1.358, "bond_order": 0.36}, {"atoms": "O13–H37", "length_ang": 1.504, "bond_order": 0.21}, {"atoms": "O16–H17", "length_ang": 1.172, "bond_order": 0.47}, {"atoms": "O16–H37", "length_ang": 1.039, "bond_order": 0.63}]}], "net_reaction": {"about": "That bond's reaction with the neutral reagent, between separate molecules in the continuum with no explicit water, each at 1 mol/L but for water, which is pure. Against eight measured equilibria, ωB97M-V's net reactions are 28 kJ/mol (109%) too favourable for the four in which HF replaces a borate's OH, and 6 (47%) off on average for the rest.", "smiles": "O=P(O)(O)O + O[Si](O)(N[SiH3])N[SiH3] >> N[SiH3] + O=P(O)(O)O[Si](O)(O)N[SiH3]", "free_energy_at_25_C_kJ_per_mol": {"ωB97M-V": -31.6, "PBE0-D3(BJ)": -29.2, "r²SCAN-D4": -33.1, "LC-ωPBE-D3(BJ)": -29.5, "CCSD(T)": -31.8, "ωB97M-V in C-PCM": -36.4}, "energy_without_thermal_terms_by_ωB97M-V_kJ_per_mol": -40.6}, "other_saddles_or_held_points": {"about": "These are the structures' own B3LYP-D4 energies, with no thermal terms, above the reactants' complex. None is on the paths above.", "list": [{"between": ["the products' complex", "intermediate 3"], "is_a_saddle": true, "energy_kJ_per_mol": -12.4, "changing_bonds_ang": ["Si–N 2.94"]}, {"between": ["the reactants' complex", "intermediate 2"], "is_a_saddle": true, "energy_kJ_per_mol": 7.6, "changing_bonds_ang": ["Si–O 2.32"]}]}, "starts_in_the_search": 9432, "series": ["Si(OH)–NHSiH₃, with OH or NHSiH₃ on the centre, in which what changes is the number of NHSiH₃ groups on the centre", "Si(NHSiH₃)(OH)₂–NHSiH₃ with each etchant"], "structures_ang": {"the separate cluster": ["O 1.106 1.674 -1.715", "Si 0.167 0.816 -0.665", "O -0.962 1.800 0.033", "N 0.983 0.200 0.704", "Si 0.586 0.372 2.384", "N -0.464 -0.460 -1.607", "Si -0.858 -2.058 -1.063", "H 1.444 2.533 -1.421", "H -1.684 2.144 -0.513", "H 1.817 -0.357 0.514", "H -0.804 -0.066 2.664", "H 0.715 1.774 2.861", "H 1.528 -0.479 3.150", "H -0.614 -0.278 -2.601", "H -1.700 -2.701 -2.101", "H 0.344 -2.906 -0.843", "H -1.604 -2.008 0.219"], "the reactants' complex": ["O 1.571 1.406 0.404", "Si 1.352 -0.019 1.124", "O 1.589 -1.347 0.245", "N 2.814 -0.052 2.274", "Si 3.302 -1.701 2.941", "N -0.017 -0.172 2.100", "Si -1.190 -1.449 2.268", "O -2.346 0.016 -3.384", "P -1.058 -0.105 -2.496", "O -0.212 1.218 -2.662", "O -0.251 -1.188 -3.290", "O -1.338 -0.420 -1.069", "O -0.474 2.806 -0.576", "O -4.218 1.397 -2.226", "O 2.210 -1.447 -2.369", "O -2.758 1.546 0.109", "H -2.270 0.727 -0.167", "H 1.845 -1.344 -0.712", "H 3.627 0.367 1.796", "H 4.081 -2.349 1.874", "H 4.106 -1.422 4.145", "H 2.044 -2.400 3.252", "H -0.199 0.638 2.701", "H -1.259 -1.885 3.686", "H -2.544 -0.989 1.874", "H -0.776 -2.587 1.422", "H 2.788 -0.731 -2.682", "H 2.629 0.592 3.059", "H 0.694 -1.318 -2.976", "H -0.312 1.883 -1.913", "H 0.808 1.954 0.076", "H -0.462 3.773 -0.648", "H -5.045 0.901 -2.116", "H -3.855 1.508 -1.313", "H 2.666 -2.271 -2.605", "H -3.110 0.537 -2.953", "H -1.354 2.544 -0.202", "H -3.080 1.383 1.008"], "saddle 1": ["O 1.330 1.442 0.510", "Si 1.059 -0.085 0.997", "O 1.722 -1.289 0.127", "N 2.379 -0.025 2.357", "Si 3.111 -1.626 2.857", "N -0.257 -0.560 1.965", "Si -1.659 -1.510 1.570", "O -2.392 -0.664 -2.409", "P -0.919 -0.288 -2.074", "O -0.500 0.977 -2.908", "O -0.148 -1.495 -2.700", "O -0.684 -0.055 -0.612", "O -0.151 2.963 -1.266", "O -4.169 0.878 -1.393", "O 2.452 -1.147 -2.503", "O -2.293 2.100 0.175", "H -1.732 1.295 0.112", "H 2.034 -1.164 -0.797", "H 3.133 0.594 2.024", "H 4.123 -1.961 1.840", "H 3.723 -1.397 4.181", "H 2.012 -2.603 2.928", "H -0.154 -0.389 2.966", "H -2.065 -2.158 2.847", "H -2.824 -0.727 1.096", "H -1.352 -2.573 0.587", "H 2.786 -0.319 -2.885", "H 2.007 0.465 3.183", "H 0.853 -1.398 -2.701", "H -0.350 1.808 -2.350", "H 0.779 1.904 -0.160", "H 0.085 3.870 -1.514", "H -4.814 0.386 -0.861", "H -3.634 1.399 -0.744", "H 3.049 -1.846 -2.817", "H -3.123 -0.065 -1.998", "H -0.991 3.003 -0.751", "H -2.424 2.261 1.122"], "intermediate 1": ["O 1.498 1.513 0.151", "Si 1.133 -0.056 0.563", "O 2.194 -1.259 0.147", "N 2.305 0.219 2.159", "Si 2.954 -1.263 2.967", "N -0.247 -0.364 1.586", "Si -1.620 -1.338 1.116", "O -1.583 -0.243 -2.760", "P -0.184 0.264 -2.253", "O -0.089 1.764 -2.222", "O 0.835 -0.337 -3.278", "O 0.072 -0.368 -0.874", "O -1.966 2.815 -0.813", "O -3.696 1.045 -1.728", "O 1.912 -2.534 -2.356", "O -1.498 2.243 1.611", "H -1.026 1.371 1.638", "H 2.034 -1.734 -0.694", "H 3.093 0.787 1.823", "H 4.172 -1.680 2.251", "H 3.282 -0.885 4.361", "H 1.900 -2.294 2.959", "H -0.083 -0.399 2.592", "H -2.304 -1.710 2.382", "H -2.581 -0.584 0.281", "H -1.245 -2.586 0.409", "H 2.757 -2.807 -2.749", "H 1.829 0.830 2.833", "H 1.257 -1.210 -2.994", "H -1.176 2.477 -1.372", "H 1.047 1.864 -0.640", "H -2.730 2.225 -1.095", "H -4.365 1.342 -2.367", "H -4.176 0.525 -1.062", "H 1.337 -3.316 -2.410", "H -2.386 0.209 -2.371", "H -1.759 2.597 0.184", "H -0.893 2.878 2.026"], "intermediate 2": ["O 0.860 0.409 1.255", "Si 0.069 -0.920 0.639", "O -1.347 -1.410 1.386", "N 0.708 -1.804 -0.687", "Si 0.356 -1.593 -2.373", "N 1.192 -1.986 1.921", "Si 2.938 -1.507 2.044", "O -1.774 1.974 -1.906", "P -2.099 0.958 -0.780", "O -2.506 1.703 0.530", "O -3.330 0.177 -1.266", "O -0.891 0.070 -0.538", "O -0.364 2.918 1.317", "O -3.493 -2.073 -0.175", "O 0.318 3.334 -1.314", "O 2.368 1.658 -0.863", "H 0.412 1.283 1.287", "H -1.303 -1.962 2.180", "H 1.332 -2.585 -0.497", "H 1.150 -2.628 -3.086", "H 0.766 -0.264 -2.890", "H -1.073 -1.800 -2.714", "H 0.782 -1.878 2.858", "H 3.681 -2.710 2.483", "H 3.038 -0.438 3.052", "H 3.398 -1.080 0.711", "H 0.567 4.101 -1.852", "H -1.752 2.243 0.947", "H -3.447 -0.786 -0.853", "H -0.288 3.568 2.033", "H 1.103 -2.990 1.720", "H -0.067 3.355 0.486", "H -3.272 -2.793 -0.788", "H -2.716 -1.991 0.434", "H 1.120 2.743 -1.255", "H -0.936 2.551 -1.738", "H 2.520 1.021 -1.578", "H 1.982 1.131 -0.133"], "saddle 2": ["O 1.622 -0.246 0.433", "Si 0.403 0.012 -0.660", "O 0.279 1.581 -1.150", "N -0.127 -1.265 -1.646", "Si -1.590 -2.181 -1.420", "N 2.390 0.016 -2.287", "Si 2.051 0.332 -3.990", "O -0.911 1.907 2.033", "P -1.783 0.736 1.443", "O -2.926 1.442 0.654", "O -2.329 -0.188 2.472", "O -0.895 -0.034 0.416", "O 1.269 -1.131 2.854", "O -0.895 -2.403 2.877", "O -2.197 2.702 -1.457", "O 0.712 1.170 4.017", "H 1.426 -0.823 1.904", "H 1.017 2.020 -1.594", "H 0.461 -1.590 -2.408", "H -1.637 -3.165 -2.530", "H -1.610 -2.918 -0.131", "H -2.802 -1.329 -1.480", "H 2.817 -0.905 -2.140", "H 1.394 1.656 -4.068", "H 3.276 0.339 -4.828", "H 1.140 -0.735 -4.461", "H -0.293 1.653 2.778", "H -2.674 1.956 -0.198", "H -0.982 -2.969 2.093", "H 3.050 0.697 -1.894", "H 0.386 -1.707 2.856", "H 1.083 -0.294 3.381", "H -1.520 -1.642 2.722", "H 2.542 -0.307 0.138", "H -2.632 2.366 -2.256", "H -1.271 2.364 -1.498", "H 1.488 1.741 4.144", "H 0.266 1.139 4.880"], "the products' complex": ["O -0.414 -0.303 2.064", "Si -0.427 0.525 0.673", "O 0.720 1.707 0.691", "N -2.003 1.026 0.309", "Si -2.758 1.144 -1.253", "N -1.957 -3.063 -1.795", "Si -2.205 -3.199 0.022", "O 2.365 -1.375 -0.670", "P 1.122 -1.034 -1.560", "O 0.618 -2.258 -2.228", "O 1.503 0.063 -2.601", "O 0.025 -0.413 -0.621", "O 2.009 -0.726 3.132", "O 0.609 3.617 2.507", "O 3.217 0.503 0.914", "O 1.759 2.458 -1.733", "H 0.652 2.431 1.381", "H 2.486 1.155 0.837", "H -2.602 1.240 1.108", "H -3.242 -0.171 -1.751", "H -1.782 1.669 -2.237", "H -3.915 2.062 -1.139", "H -0.982 -2.717 -2.025", "H -2.563 -1.848 0.476", "H -0.915 -3.675 0.552", "H -3.296 -4.173 0.205", "H 2.771 -0.635 -0.107", "H 4.041 0.978 0.726", "H 1.623 1.033 -2.277", "H 0.467 -0.484 2.498", "H -2.069 -3.965 -2.279", "H 2.231 -1.669 3.182", "H -0.178 4.181 2.428", "H 0.564 3.257 3.408", "H 2.612 -0.357 2.450", "H -2.622 -2.412 -2.237", "H 1.356 2.358 -0.838", "H 1.180 3.072 -2.212"], "intermediate 3": ["O 1.355 -0.979 -1.459", "Si 0.018 -0.663 -0.579", "O -1.534 -1.067 -1.013", "N 0.298 -2.384 0.319", "Si 2.001 -2.699 0.876", "N -0.328 1.054 -1.431", "Si -0.875 1.023 -3.160", "O 1.179 2.237 1.831", "P 0.042 1.290 1.861", "O -0.145 0.669 3.288", "O -1.296 1.984 1.422", "O 0.225 0.055 0.917", "O 2.896 0.904 -2.521", "O 1.983 2.801 -0.752", "O -3.159 0.233 1.116", "O -2.038 -1.173 3.278", "H 1.885 -0.272 -1.922", "H -1.058 1.531 -0.884", "H 0.024 -3.147 -0.315", "H 1.895 -3.595 2.049", "H 2.623 -1.420 1.252", "H 2.701 -3.370 -0.234", "H -1.697 -2.062 3.083", "H -0.365 2.258 -3.793", "H -0.306 -0.174 -3.805", "H -2.349 1.000 -3.148", "H -2.913 -0.369 1.854", "H -0.354 -2.456 1.111", "H -1.850 -1.976 -0.896", "H 2.680 1.668 -1.938", "H -0.851 -0.049 3.347", "H 2.706 1.205 -3.423", "H 1.853 3.744 -0.931", "H 0.499 1.673 -1.324", "H -2.860 -0.232 0.311", "H 1.772 2.674 0.204", "H -2.098 1.351 1.316", "H -2.556 -1.270 4.093"], "saddle 3": ["O 1.516 1.604 0.103", "Si 1.135 0.045 0.505", "O 2.117 -1.232 0.149", "N 2.287 0.298 2.108", "Si 2.888 -1.193 2.945", "N -0.304 -0.196 1.546", "Si -1.535 -1.399 1.065", "O -1.523 -0.117 -2.839", "P -0.121 0.357 -2.315", "O 0.065 1.840 -2.331", "O 0.898 -0.352 -3.277", "O 0.060 -0.241 -0.900", "O -1.926 2.909 -0.723", "O -3.667 1.002 -1.781", "O 1.713 -2.630 -2.240", "O -1.517 2.022 1.624", "H -0.936 1.006 1.573", "H 1.927 -1.746 -0.665", "H 3.097 0.837 1.772", "H 4.076 -1.680 2.223", "H 3.246 -0.792 4.324", "H 1.783 -2.169 2.971", "H -0.095 -0.313 2.542", "H -2.183 -1.817 2.331", "H -2.539 -0.768 0.188", "H -0.921 -2.577 0.418", "H 2.517 -3.022 -2.618", "H 1.831 0.936 2.773", "H 1.205 -1.259 -2.966", "H -1.162 2.657 -1.293", "H 1.095 1.948 -0.711", "H -2.656 2.346 -1.064", "H -4.356 1.239 -2.424", "H -4.100 0.421 -1.135", "H 1.054 -3.344 -2.234", "H -2.335 0.310 -2.426", "H -1.660 2.402 0.668", "H -0.976 2.665 2.115"]}, "run_times": ["search by a learned potential (OrbMol-v2) plus a model of solvation (38 atoms): 961 s on 32 vCPUs (AMD EPYC).", "convergence of saddles, with the descents to their ends, by B3LYP-D4 in C-PCM water, in PySCF, 5 runs (38 atoms): 1,189 to 2,228 s each on 16 vCPUs (AMD EPYC, Intel Xeon).", "relaxation of the lowest candidates by B3LYP-D4 in C-PCM water, in PySCF, 9 runs (38 atoms): 162 to 1,887 s each on 16 vCPUs (AMD EPYC, Intel Xeon).", "vibrations by B3LYP-D4 in C-PCM water, in PySCF, 22 runs (38 atoms): 775 to 1,718 s each on 32 vCPUs (AMD EPYC, Intel Xeon).", "def2-TZVPD single points in PySCF, in four functionals in SMD water, and in ωB97M-V also in C-PCM and a vacuum, 14 runs (38 atoms): 1,419 to 1,925 s each on 8 vCPUs (AMD EPYC, Intel Xeon).", "search by a learned potential (OrbMol-v2) plus a model of solvation, 4 runs (17 to 21 atoms): 182 to 1,065 s each on 16 vCPUs (AMD EPYC, Intel Xeon).", "relaxation of the lowest candidates by B3LYP-D4 in C-PCM water, in PySCF, 4 runs (17 to 21 atoms): 159 to 338 s each on 8 vCPUs (AMD EPYC, Intel Xeon).", "vibrations by B3LYP-D4 in C-PCM water, in PySCF, 4 runs (17 to 21 atoms): 153 to 357 s each on 16 vCPUs (AMD EPYC, Intel Xeon).", "def2-TZVPD single points in PySCF, in four functionals in SMD water, and in ωB97M-V also in C-PCM and a vacuum, 6 runs (7 to 21 atoms): 45 to 501 s each on 4 vCPUs (AMD EPYC, Intel Xeon).", "search by a learned potential (OrbMol-v2) plus a model of solvation, 2 runs (7 to 8 atoms): 22 to 161 s each on 4 vCPUs (AMD EPYC).", "relaxation of the lowest candidates by B3LYP-D4 in C-PCM water, in PySCF, 2 runs (7 to 8 atoms): 19 to 66 s each on 4 vCPUs (AMD EPYC).", "vibrations by B3LYP-D4 in C-PCM water, in PySCF, 2 runs (7 to 8 atoms): 32 to 79 s each on 4 vCPUs (AMD EPYC)."]}